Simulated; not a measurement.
{"formula": "Cr2Ni5Rh", "space_group": "Immm", "property": "orbital make-up of the electronic states", "method": {"name": "r²SCAN, with Löwdin's projections of the states", "program": "our DFT code", "known_error": "In our tests on 61 crystals, our DFT code and VASP agreed within 0.05 eV on a centre and 1 point on a share nine times in ten, but another choice of orbitals often changes a share by 10 to 60% of itself, and typically moves a centre by 0.1 eV, or by 0.3 for an early metal's d and 0.7 for a metal's p."}, "notes": ["Our DFT code projects the states on free atoms' orbitals, made orthogonal by Löwdin's method, and our own script averages over energy, so counts and shares are approximate.", "A shell's centre is the mean energy of the middle 80% of its filled states, over all its element's atoms, and its marks are the means around their 10% and 90% points. Its count includes its share of the bonds, so a formally empty shell has one too.", "Energies are from the Fermi level, and states are counted down to −12 eV, or −17 for Cr 3d. A shell may have gaps between its marks, so its centre is a mean and needn't be a level. Weight in a distant band can pull a mark far out, and the centre too.", "Densities of states are of both spins, and are converged to about 5%, except beside narrow peaks and in dips. Those at the Fermi level are averaged over about 0.1 eV, so beside a steep edge they take in its tail.", "The rest of the states lies in shells that aren't named, such as most elements' outer s, or in no orbital, as between the atoms. Most metals' empty p shells aren't projected on, so their neighbours' counts and shares take in part of that weight.", "The remaining notes are on the crystal's structure and ground state.", "r²SCAN puts the magnetic metals Cr, Fe and Co too low in energy beside many of their compounds, so one that has been made can seem unstable, most of all where that element is among its competing phases.", "r²SCAN can give a metal moments that are too large, or that the real one lacks, and can choose the wrong order."], "values": {"filled_shells": {"Cr 3d": {"electrons_per_atom": 5.1, "centre_eV": -2.22, "lower_mark_eV": -4.5, "upper_mark_eV": -0.4}, "Ni 3d": {"electrons_per_atom": 8.8, "centre_eV": -2.15, "lower_mark_eV": -4.0, "upper_mark_eV": -0.7}, "Rh 4d": {"electrons_per_atom": 8.3, "centre_eV": -3.34, "lower_mark_eV": -5.2, "upper_mark_eV": -0.8}}, "states_at_the_fermi_level_per_eV_per_atom": 1.19, "mean_states_per_eV_per_atom_in_ranges_from_the_fermi_level": {"−1.5 to 0 eV": 1.68, "−0.3 to 0 eV": 1.21, "0 to 0.3 eV": 0.96, "0 to 1.5 eV": 0.62}, "shares_at_the_fermi_level_percent": {"Ni 3d": 56, "Cr 3d": 23, "Rh 4d": 11, "the rest": 10}, "states_at_the_fermi_level_per_eV_per_atom_of_its_element": {"Cr 3d": 1.08, "Ni 3d": 1.08, "Rh 4d": 1.03}}, "structure": {"cell": {"a": 5.053, "b": 5.061, "c": 7.27}, "sites": [["Cr", "2a", 0, 0, 0], ["Cr", "2d", 0.5, 0, 0.5], ["Ni", "2b", 0, 0.5, 0.5], ["Ni", "8k", 0.25, 0.25, 0.25], ["Rh", "2c", 0.5, 0.5, 0]], "relaxed_in": "r²SCAN", "starting_structure": "a calculated one from the Alexandria database"}, "ground_state": {"method": "r²SCAN", "program": "our DFT code", "energy_above_hull_meV_per_atom": 63, "magnetic_order": "ferrimagnetic"}, "notes_on_the_results": {"notes": ["Within 1.5 eV of the Fermi level the density of states, per eV and atom and averaged over about 0.1 eV, is highest (2.30) at the lower end of that range. Within 1.5 eV of the Fermi level it is lowest (0.34) at +1.10 eV."]}, "run_times": {"this_property": ["Our DFT code, r²SCAN single point with density of states (8 atoms, 10×10×10 k-mesh, 18×18×18 k-mesh for the density of states, spin-polarised): 65 s on 16 vCPUs (AMD EPYC)."]}}